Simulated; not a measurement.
{"formula": "Y2MgIn9", "space_group": "P4/mmm", "property": "orbital make-up of the electronic states", "method": {"name": "r²SCAN, with Löwdin's projections of the states", "program": "our DFT code", "known_error": "In our tests on 61 crystals, our DFT code and VASP agreed within 0.05 eV on a centre and 1 point on a share nine times in ten, but another choice of orbitals often changes a share by 10 to 60% of itself, and typically moves a centre by 0.1 eV, or by 0.3 for an early metal's d and 0.7 for a metal's p."}, "notes": ["Our DFT code projects the states on free atoms' orbitals, made orthogonal by Löwdin's method, and our own script averages over energy, so counts and shares are approximate.", "A shell's centre is the mean energy of the middle 80% of its filled states, over all its element's atoms, and its marks are the means around their 10% and 90% points. Its count includes its share of the bonds, so a formally empty shell has one too.", "Energies are from the Fermi level, and states are counted down to −17 eV. A shell may have gaps between its marks, so its centre is a mean and needn't be a level. Weight in a distant band can pull a mark far out, and the centre too.", "Densities of states are of both spins, and are converged to about 5%, except beside narrow peaks and in dips. Those at the Fermi level are averaged over about 0.1 eV, so beside a steep edge they take in its tail.", "The rest of the states lies in shells that aren't named, such as most elements' outer s, or in no orbital, as between the atoms. Most metals' empty p shells aren't projected on, so their neighbours' counts and shares take in part of that weight.", "The d shell of Y is wide enough to take in part of the neighbours' states, so its weight in the filled states and at the Fermi level can be too high.", "These states are calculated without spin–orbit coupling, which would split In 5p."], "values": {"filled_shells": {"Y 4d": {"electrons_per_atom": 2.3, "centre_eV": -2.26, "lower_mark_eV": -5.9, "upper_mark_eV": -0.4}, "In 5s": {"electrons_per_atom": 1.2, "centre_eV": -5.37, "lower_mark_eV": -8.6, "upper_mark_eV": -1.5}, "In 5p": {"electrons_per_atom": 2.0, "centre_eV": -3.28, "lower_mark_eV": -7.5, "upper_mark_eV": -0.7}}, "states_at_the_fermi_level_per_eV_per_atom": 0.43, "mean_states_per_eV_per_atom_in_ranges_from_the_fermi_level": {"−1.5 to 0 eV": 0.44, "−0.3 to 0 eV": 0.42, "0 to 0.3 eV": 0.46, "0 to 1.5 eV": 0.48}, "shares_at_the_fermi_level_percent": {"In 5p": 51, "In 5s": 23, "Y 4d": 21, "the rest": 6}, "states_at_the_fermi_level_per_eV_per_atom_of_its_element": {"Y 4d": 0.53, "In 5s": 0.13, "In 5p": 0.29}}, "structure": {"cell": {"a": 4.603, "c": 13.843}, "sites": [["Y", "2g", 0, 0, 0.3338], ["Mg", "1a", 0, 0, 0], ["In", "1c", 0.5, 0.5, 0], ["In", "2e", 0, 0.5, 0.5], ["In", "2h", 0.5, 0.5, 0.3343], ["In", "4i", 0, 0.5, 0.1612]], "relaxed_in": "r²SCAN", "starting_structure": "a calculated one from the Alexandria database"}, "ground_state": {"method": "r²SCAN", "program": "our DFT code", "energy_above_hull_meV_per_atom": 26, "magnetic_order": "none"}, "notes_on_the_results": {"notes": ["Within 1.5 eV of the Fermi level the density of states, per eV and atom and averaged over about 0.1 eV, is highest (0.56) at −1.45 eV. Within 1.5 eV of the Fermi level it is lowest (0.29) at −0.60 eV."]}, "run_times": {"this_property": ["Our DFT code, r²SCAN single point with density of states (12 atoms, 192 k-points, 980-point k-mesh for the density of states): 23 s on 16 vCPUs (AMD EPYC)."]}}